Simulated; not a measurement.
{"formula": "LiGaCl4", "space_group": "P2_1/c", "property": "band gap under pressure", "method": {"name": "r²SCAN, from cells of slightly less and more volume with the shape and atoms relaxed, at 0 K", "program": "dft", "known_error": "In our tests of r²SCAN on nine mostly stiff crystals without moments, the gap's dE/d ln V was on average 1.0 eV from the measured one and its dE/dP 7 meV per GPa, though a soft crystal's error per GPa can be many times that."}, "notes": ["The remaining notes are on the crystal's structure and ground state.", "The gap of a halide in r²SCAN is typically 25 to 35% too narrow, by our tests."], "caution": "Some of these results are doubtful; see the notes after them.", "structure": {"cell": {"a": 7.026, "b": 6.546, "c": 12.919, "beta": 92.95}, "sites": [["Li", "4e", 0.1488, 0.019, 0.3683], ["Ga", "4e", 0.2987, 0.1734, 0.6021], ["Cl", "4e", 0.0699, 0.1894, 0.1903], ["Cl", "4e", 0.1871, 0.6358, 0.0674], ["Cl", "4e", 0.3096, 0.1819, 0.9509], ["Cl", "4e", 0.432, 0.6767, 0.8086]], "relaxed_in": "r²SCAN", "starting_structure": "a calculated one from the Materials Project"}, "values": {"gap_slope_with_pressure_meV_per_GPa": -74.1, "gap_slope_with_log_volume_eV": 0.68, "least_direct_gap_slope_with_log_volume_eV": 0.68, "hydrostatic_bulk_modulus_GPa": 9.1}, "ground_state": {"method": "r²SCAN", "program": "dft", "energy_above_hull_meV_per_atom": 0, "band_gap_eV": 5.19, "magnetic_order": "none"}, "notes_on_the_results": {"notes": ["With 2% less and more volume (steps of 0.02 in ln V), and the shape and atoms relaxed, the pressure changes by +0.20 and −0.16 GPa, which is a bulk modulus of 9.1 GPa. Each 1% of volume changes a by 0.11%, b by 0.62% and c by 0.27%, and the angles too.", "The r²SCAN gap changes by −13 meV when squeezed and by +14 meV when stretched, so dE/d ln V is 0.68 eV and dE/dP is −74.1 meV per GPa.", "The gap stays direct, so the least direct gap has nearly the same slope.", "A slope of under 1 eV in the volume is within the method's error, so even its sign is unsure."]}, "run_times": {"this_property": ["r²SCAN relaxation in a fixed cell, 7 runs (24 atoms, 64 k-points): from 13 s (1 step) to 35 s (5 steps) on 16 vCPUs (AMD EPYC), summing to 3.1 min.", "r²SCAN single point with band energies, 3 runs (24 atoms, 18 k-points, bands at 38 k-points): 11 to 13 s each on 16 vCPUs (AMD EPYC), summing to 37 s.", "Together these used 60 vCPU-minutes."]}}